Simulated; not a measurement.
{"formula": "MgPdCuSi", "space_group": "F-43m", "property": "relaxed structure and formation energy", "method": {"name": "r²SCAN", "program": "dft", "known_error": "On alloys and other crystals with few anions or none in our tests, it missed measured formation enthalpies by 0.05 eV per atom and volumes by 1.5% on average. Its competing phases and elements may have used any of our builds. Put on one zero, their energies agreed within 0.13 meV per atom in nine of ten, but about one magnetic run in fifty ended in another state."}, "notes": ["A learned potential took the relaxation's first steps, and DFT finished it. No distortion of lower symmetry was looked for, except any that an order of spins or orbitals brings, so the crystal may be unstable against one.", "The hull is built from a list of measured and predicted phases of these elements, in the same method. Most of those were relaxed by a learned potential and then loosely by DFT, which in a few left the potential's cell as it was.", "In our tests the cohesive energies of 22 transition metals missed by 0.4 eV per atom on average, and a compound carries its elements' errors in proportion.", "The states at the Fermi level are averaged over about 0.1 eV.", "Our list of phases has no other structure of this formula, so none was compared."], "values": {"formation_energy_eV_per_atom": -0.332, "energy_above_hull_meV_per_atom": 117, "cohesive_energy_eV_per_atom": 3.93, "band_gap_eV": 0.0, "states_at_fermi_level_per_eV_per_atom": 0.25, "unenhanced_sommerfeld_coefficient_mJ_per_K2_per_mol_of_atoms": 0.58, "density_g_per_cm3": 6.68, "volume_Å3_per_atom": 13.81, "magnetic_order": "none", "dimensions_of_bonding": 3, "is_polar": false, "nearest_neighbours_Å": {"Mg–Cu": 2.62, "Mg–Pd": 2.62, "Pd–Si": 2.62}, "neighbours": {"Mg": "4 Pd at 2.62 Å, 4 Cu at 2.62 Å and 6 Si at 3.02 Å", "Pd": "4 Mg at 2.62 Å, 4 Si at 2.62 Å and 6 Cu at 3.02 Å", "Cu": "4 Mg at 2.62 Å, 4 Si at 2.62 Å and 6 Pd at 3.02 Å", "Si": "4 Pd at 2.62 Å, 4 Cu at 2.62 Å and 6 Mg at 3.02 Å"}, "lowest_mixture_of_other_formulas": [{"formula": "Mg4Pd4Si3", "space_group": "C2/c", "share_of_atoms": 0.688, "formation_energy_eV_per_atom": -0.617, "structure_is_by_analogy": true}, {"formula": "Cu4Si", "space_group": "P2_13", "share_of_atoms": 0.312, "formation_energy_eV_per_atom": -0.081, "structure_is_from": "our own calculations"}], "energy_above_that_mixture_meV_per_atom": 117}, "structure": {"cell": {"a": 6.046}, "sites": [["Mg", "4a", 0, 0, 0], ["Pd", "4c", 0.25, 0.25, 0.25], ["Cu", "4d", 0.75, 0.75, 0.75], ["Si", "4b", 0.5, 0.5, 0.5]], "relaxed_in": "r²SCAN", "before_relaxation": {"source": "a calculated one from the Open Quantum Materials Database", "space_group": "F-43m", "cell": {"a": 6.113}, "sites": [["Mg", "4a", 0, 0, 0], ["Pd", "4c", 0.25, 0.25, 0.25], ["Cu", "4d", 0.75, 0.75, 0.75], ["Si", "4b", 0.5, 0.5, 0.5]]}}, "notes_on_the_results": {"notes": ["The formation energy is relative to hcp Mg, fcc Pd (ferromagnetic in r²SCAN, unlike the real metal; the moments lower that metal by about 10 meV per Pd atom), fcc Cu and diamond Si.", "No lower state came from starting with parallel spins."]}, "run_times": {"relaxation_and_ground_state": ["The learned potential PET-MAD, first guess at the structure, which DFT may not use (4 atoms): 9 s on 4 vCPUs (Intel Xeon).", "r²SCAN single point, 4 runs (4 atoms): from 4 s (8×8×8 k-mesh, light settings) to 6 s (8×8×8 k-mesh, spin-polarised, light settings) on 4 vCPUs (AMD EPYC), summing to 21 s.", "r²SCAN relaxation, 2 runs (4 atoms): 6 s (9×9×9 k-mesh, 4 steps) and 16 s (16×16×16 k-mesh, 5 steps) on 4 vCPUs (AMD EPYC).", "r²SCAN single point with band energies (4 atoms, 9×9×9 k-mesh, bands at 132 k-points): 9 s on 4 vCPUs (AMD EPYC).", "Together these used 4.1 vCPU-minutes."]}}